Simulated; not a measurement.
{"material": "amorphous SiO₂/largely crystalline HfO₂ with an oxide layer of 75% Sn and 25% Ce", "family": "dipole layers between amorphous silica and largely crystalline hafnia", "design": {"dopant": "Sn", "codopant": "Ce", "share": 25}, "added_cations_1e14_per_cm2": {"Ce": 1.81, "Sn": 5.44}, "method": "Learned potentials made this structure. NEP89 quenched the two films, and PET-MAD relaxed them, and then, with every mass set to 25 u, melted the middle of the stack at 5000 K, held it at 3200 K for 4.5 ps, cooled it to 1400 K in 9 ps and then to 100 K, and relaxed it. r²SCAN at 500 eV (PAW, Γ point, dipole correction) then relaxed it for up to 12 steps, towards 0.12 eV/Å. Atoms tagged 0 stayed where the potentials put them, and those tagged 2 moved as one body. The undoped stacks' and crystalline oxides' values were calculated beforehand in the DFT code, with the same PAW files. A threshold shift is the vacuum step of a blank, which is the same stack with a layer of HfO₂, less this stack's.", "check_against_measurements": "This method missed its check: for six elements, differences between mean shifts were 0.32 V off, where 0.25 was allowed and predicting no change gives 0.44. That supports a large change's direction, and not its size. The other quantities are unchecked. No measured shift was compared for Ce. No measured shift was compared for Sn.", "limits": "There is no silicon channel, gate metal or fixed charge, and the layer was put at the interface by hand. The potentials have no explicit long-range electrostatics. PET-MAD's energies favour large dipoles more than r²SCAN's do, so it probably exaggerates differences between layers. The slab's free faces can set its gap. The melt's height is fixed by an assumed volume for each oxide, which the added thickness mostly repeats.", "note": "This is one small glass. Its step scatters from glass to glass by 0.6 to 1.2 V, depending on the layer, so only the mean of many is a prediction. A state's shares are as the DFT code divides it among the atoms, and another division would give other shares.", "zero_of_the_shifts": "The blank only adds HfO₂ to HfO₂, which should shift nothing, yet its vacuum step lies 0.26 ± 0.05 V from that of the stack with no layer, for an unknown cause. So the zero of these shifts is unsure by about that much, and those from the blank were mostly more negative than the measured ones. This layer's mean shift is negative from the blank and positive from the stack with no layer, so the calculation doesn't show which way it moves a threshold.", "threshold_shift_of_all_cells_V": {"mean": -0.17, "standard_error": 0.061, "cells": 120, "mean_from_the_stack_with_no_layer": 0.108}, "r2SCAN": {"vacuum_step_hafnia_less_silica_eV": -0.897, "slab_gap_eV": 1.192, "highest_filled_state_shares": {"O": 0.95, "Si": 0.0, "Hf": 0.04, "Sn": 0.0, "Ce": 0.0}, "lowest_empty_state_shares": {"O": 0.04, "Si": 0.0, "Hf": 0.0, "Sn": 0.0, "Ce": 0.96}, "threshold_shift_V": -0.442, "largest_force_left_eV_per_angstrom": 0.118, "dopants": {"Ce": {"effective_coordination_number": 5.47, "oxygen_bond_angstrom": 2.278, "share_of_its_oxygens_on_Si": 0.38, "share_of_its_oxygens_on_Hf": 0.62}, "Sn": {"effective_coordination_number": 5.05, "oxygen_bond_angstrom": 2.028, "share_of_its_oxygens_on_Si": 0.48, "share_of_its_oxygens_on_Hf": 0.41}}, "Si_O_Si_bridges": 39, "oxygens_on_one_Si": 18, "O_O_bonds": 0}, "structure_from_the_learned_potentials": {"cell_angstrom": [10.5, 10.5, 30.0], "elements": "O Si O O O O Si O O O Si O O O Si O O Si O Si O Si O O O Si O Si Si O Si Si O O O O Si O O O O O Si O O O O O Si Si Si Si O O O O O O O O Si O O Si Si Si O O Si O Si O Hf O O O Hf Hf Hf O O O Hf Hf O O O Hf Hf O O Hf O O O O Hf O O Hf Hf Hf O O O O O O Hf O Hf O O O O O Hf O Hf Hf O Hf O Hf O O O O O O Hf O Hf O O O O O Hf Hf O O O O Sn O O O O O O O Ce Ce O Sn O O O O O Sn Sn Sn O O Sn O", "tags": "101011110110010110111010100010111101110000100001001010100100000101101100222222211122122112121111122112221122211121212121212121212211221212111211111111111111111111111111", "positions_angstrom": [[8.935, 2.706, 13.271], [9.276, 6.598, 9.04], [2.675, 0.401, 11.443], [2.996, 5.014, 5.323], [7.295, 4.529, 12.182], [0.779, 9.319, 13.528], [0.787, 6.212, 12.231], [0.113, 10.467, 11.37], [1.563, 6.036, 7.054], [8.829, 6.288, 10.522], [1.232, 1.095, 11.859], [9.256, 2.443, 7.607], [2.486, 1.594, 9.047], [6.959, 10.05, 11.108], [8.118, 1.306, 7.496], [8.966, 8.487, 12.094], [6.37, 10.432, 14.297], [5.619, 5.34, 8.594], [1.57, 4.713, 18.531], [3.474, 0.64, 10.02], [1.982, 6.22, 13.318], [3.418, 9.474, 7.577], [1.12, 1.501, 13.397], [8.483, 7.932, 8.521], [7.148, 2.126, 11.37], [4.455, 5.193, 6.026], [5.246, 6.572, 5.663], [1.819, 4.564, 6.39], [2.826, 4.419, 17.556], [4.248, 5.209, 7.683], [5.126, 0.0, 15.313], [0.371, 3.696, 10.483], [9.866, 7.925, 15.381], [9.295, 3.541, 10.787], [0.328, 7.123, 8.986], [4.778, 8.724, 12.419], [0.016, 9.036, 12.128], [0.97, 5.072, 11.115], [0.644, 3.569, 8.894], [4.739, 2.2, 7.74], [10.146, 8.079, 6.612], [4.772, 8.794, 7.001], [8.565, 6.861, 12.009], [6.522, 4.073, 8.074], [7.016, 1.912, 6.462], [3.622, 9.763, 9.179], [6.17, 6.789, 8.121], [4.978, 1.164, 10.31], [5.922, 2.996, 6.984], [5.887, 7.631, 6.748], [6.615, 0.969, 10.388], [8.675, 8.676, 7.096], [4.213, 0.685, 19.026], [8.685, 10.321, 7.144], [1.168, 2.474, 11.09], [0.257, 4.085, 6.287], [2.465, 3.141, 6.911], [6.906, 6.937, 11.97], [2.119, 8.528, 7.43], [7.323, 1.287, 8.911], [10.026, 3.853, 7.74], [3.101, 0.407, 6.844], [5.366, 3.873, 5.724], [6.039, 5.478, 11.772], [0.922, 7.451, 7.493], [8.201, 3.186, 11.946], [4.774, 5.324, 12.703], [9.201, 5.213, 8.141], [8.289, 7.664, 15.669], [5.576, 5.336, 10.21], [3.167, 1.871, 7.592], [7.318, 8.254, 6.258], [9.671, 2.474, 23.148], [8.316, 9.478, 24.608], [3.066, 5.974, 24.618], [8.316, 5.974, 24.61], [9.684, 5.973, 23.141], [7.015, 4.222, 24.247], [9.684, 9.475, 23.139], [4.976, 1.476, 16.027], [3.113, 2.926, 17.058], [4.207, 6.131, 20.812], [1.769, 7.724, 24.248], [7.021, 7.725, 24.239], [9.472, 5.831, 21.054], [8.258, 0.738, 22.658], [5.866, 2.476, 24.676], [8.428, 4.292, 17.006], [7.894, 7.744, 20.589], [3.008, 4.217, 22.667], [6.678, 0.315, 18.36], [1.762, 0.726, 24.255], [6.755, 4.396, 18.465], [4.164, 9.376, 21.009], [6.978, 5.85, 20.637], [2.309, 8.561, 15.8], [0.539, 9.478, 15.613], [0.614, 2.474, 24.677], [5.537, 4.222, 22.863], [8.413, 0.203, 17.159], [2.788, 4.147, 20.54], [4.432, 5.975, 23.145], [0.288, 4.222, 22.865], [5.876, 5.98, 24.668], [4.177, 7.122, 14.642], [9.324, 4.539, 18.78], [3.02, 7.726, 22.664], [5.536, 0.728, 22.863], [4.42, 2.476, 23.154], [1.698, 9.78, 20.386], [2.93, 0.932, 20.574], [5.004, 9.35, 16.442], [5.877, 9.473, 24.669], [6.886, 9.638, 20.739], [5.547, 7.726, 22.851], [9.313, 0.41, 15.308], [7.015, 0.727, 24.247], [9.27, 2.511, 21.076], [4.431, 9.476, 23.147], [0.028, 9.313, 19.362], [3.058, 2.477, 24.636], [2.798, 7.758, 20.491], [8.259, 4.215, 22.659], [8.117, 4.136, 20.448], [0.625, 5.978, 24.672], [1.303, 7.662, 19.062], [3.065, 9.477, 24.619], [4.167, 2.595, 21.068], [0.288, 0.729, 22.864], [3.007, 0.738, 22.669], [5.525, 5.967, 19.107], [8.142, 6.124, 16.253], [1.763, 4.222, 24.254], [8.308, 2.476, 24.627], [6.44, 7.794, 19.15], [0.298, 7.725, 22.855], [10.357, 9.727, 17.428], [8.271, 7.727, 22.654], [8.051, 0.832, 20.579], [0.197, 6.0, 19.452], [9.399, 9.43, 21.063], [0.624, 9.472, 24.671], [3.88, 8.078, 18.726], [1.67, 5.895, 20.851], [3.516, 5.268, 14.283], [9.23, 0.52, 19.028], [2.87, 5.484, 16.314], [7.509, 7.814, 14.215], [7.659, 2.319, 17.03], [9.313, 7.618, 19.179], [1.252, 1.097, 15.841], [9.758, 6.127, 12.855], [3.05, 8.581, 13.381], [5.69, 2.33, 18.203], [5.239, 6.32, 17.181], [6.697, 9.086, 12.861], [3.142, 3.376, 14.122], [9.905, 3.6, 15.891], [1.764, 2.479, 20.251], [0.925, 7.758, 11.596], [3.705, 0.097, 14.421], [3.003, 1.858, 15.356], [10.185, 2.081, 14.696], [3.926, 7.648, 16.636], [6.883, 2.434, 20.151], [4.002, 4.433, 18.785], [5.377, 9.501, 19.284], [7.821, 8.879, 16.67]]}, "structure_after_r2SCAN": {"cell_angstrom": [10.5, 10.5, 30.0], "elements": "O Si O O O O Si O O O Si O O O Si O O Si O Si O Si O O O Si O Si Si O Si Si O O O O Si O O O O O Si O O O O O Si Si Si Si O O O O O O O O Si O O Si Si Si O O Si O Si O Hf O O O Hf Hf Hf O O O Hf Hf O O O Hf Hf O O Hf O O O O Hf O O Hf Hf Hf O O O O O O Hf O Hf O O O O O Hf O Hf Hf O Hf O Hf O O O O O O Hf O Hf O O O O O Hf Hf O O O O Sn O O O O O O O Ce Ce O Sn O O O O O Sn Sn Sn O O Sn O", "tags": "101011110110010110111010100010111101110000100001001010100100000101101100222222211122122112121111122112221122211121212121212121212211221212111211111111111111111111111111", "positions_angstrom": [[8.882, 2.717, 13.23], [9.276, 6.598, 9.04], [2.632, 0.396, 11.431], [2.996, 5.014, 5.323], [7.293, 4.587, 12.165], [0.703, 9.35, 13.485], [0.718, 6.241, 12.212], [0.08, 10.492, 11.319], [1.563, 6.036, 7.054], [8.802, 6.298, 10.511], [1.195, 1.112, 11.838], [9.256, 2.443, 7.607], [2.486, 1.594, 9.047], [6.945, 10.095, 11.102], [8.118, 1.306, 7.496], [8.916, 8.514, 12.045], [6.27, 10.492, 14.223], [5.619, 5.34, 8.594], [1.435, 4.845, 18.423], [3.456, 0.64, 10.02], [1.914, 6.232, 13.289], [3.418, 9.474, 7.577], [1.055, 1.522, 13.376], [8.483, 7.932, 8.521], [7.078, 2.195, 11.333], [4.455, 5.193, 6.026], [5.246, 6.572, 5.663], [1.819, 4.564, 6.39], [2.687, 4.499, 17.47], [4.248, 5.209, 7.683], [5.01, 0.073, 15.217], [0.346, 3.705, 10.477], [9.773, 7.944, 15.356], [9.268, 3.539, 10.756], [0.328, 7.123, 8.986], [4.714, 8.771, 12.382], [-0.042, 9.065, 12.078], [0.913, 5.096, 11.102], [0.644, 3.569, 8.894], [4.739, 2.2, 7.74], [10.146, 8.079, 6.612], [4.772, 8.794, 7.001], [8.506, 6.89, 11.985], [6.522, 4.073, 8.074], [7.016, 1.912, 6.462], [3.622, 9.763, 9.179], [6.17, 6.789, 8.121], [4.95, 1.178, 10.308], [5.922, 2.996, 6.984], [5.887, 7.631, 6.748], [6.586, 1.003, 10.374], [8.675, 8.676, 7.096], [4.065, 0.812, 18.934], [8.685, 10.321, 7.144], [1.167, 2.501, 11.086], [0.257, 4.085, 6.287], [2.465, 3.141, 6.911], [6.848, 6.978, 11.906], [2.119, 8.528, 7.43], [7.323, 1.287, 8.911], [10.026, 3.853, 7.74], [3.101, 0.407, 6.844], [5.366, 3.873, 5.724], [6.012, 5.504, 11.757], [0.922, 7.451, 7.493], [8.16, 3.22, 11.91], [4.768, 5.342, 12.715], [9.201, 5.213, 8.141], [8.185, 7.703, 15.618], [5.533, 5.329, 10.204], [3.167, 1.871, 7.592], [7.318, 8.254, 6.258], [9.493, 2.617, 23.054], [8.138, 9.621, 24.514], [2.887, 6.117, 24.524], [8.137, 6.117, 24.516], [9.506, 6.116, 23.047], [6.836, 4.364, 24.153], [9.505, 9.618, 23.045], [4.853, 1.545, 15.93], [2.976, 3.0, 16.979], [4.043, 6.256, 20.701], [1.591, 7.867, 24.154], [6.843, 7.868, 24.145], [9.3, 5.972, 20.952], [8.079, 0.881, 22.564], [5.688, 2.619, 24.582], [8.312, 4.338, 16.932], [7.743, 7.853, 20.5], [2.829, 4.36, 22.573], [6.511, 0.39, 18.231], [1.583, 0.869, 24.161], [6.616, 4.476, 18.354], [3.999, 9.506, 20.911], [6.821, 5.949, 20.531], [2.197, 8.606, 15.72], [0.42, 9.511, 15.565], [0.435, 2.617, 24.584], [5.358, 4.365, 22.769], [8.26, 0.266, 17.066], [2.63, 4.274, 20.456], [4.253, 6.118, 23.052], [0.11, 4.365, 22.771], [5.698, 6.122, 24.574], [4.083, 7.187, 14.568], [9.194, 4.642, 18.693], [2.842, 7.869, 22.57], [5.357, 0.871, 22.769], [4.241, 2.619, 23.061], [1.545, 9.925, 20.277], [2.768, 1.075, 20.481], [4.878, 9.416, 16.326], [5.699, 9.616, 24.575], [6.722, 9.765, 20.646], [5.368, 7.869, 22.758], [9.2, 0.439, 15.212], [6.836, 0.87, 24.153], [9.11, 2.638, 20.973], [4.253, 9.619, 23.053], [-0.129, 9.436, 19.285], [2.879, 2.62, 24.542], [2.64, 7.88, 20.402], [8.08, 4.358, 22.565], [7.971, 4.242, 20.356], [0.446, 6.121, 24.578], [1.152, 7.789, 18.984], [2.887, 9.62, 24.526], [4.002, 2.735, 20.961], [0.109, 0.872, 22.77], [2.828, 0.881, 22.575], [5.384, 6.062, 19.025], [8.017, 6.164, 16.179], [1.585, 4.364, 24.16], [8.13, 2.619, 24.533], [6.268, 7.902, 19.09], [0.12, 7.868, 22.761], [10.208, 9.81, 17.347], [8.093, 7.87, 22.56], [7.906, 0.948, 20.493], [0.047, 6.127, 19.362], [9.231, 9.571, 20.967], [0.445, 9.615, 24.577], [3.73, 8.193, 18.626], [1.499, 6.018, 20.765], [3.451, 5.312, 14.237], [9.072, 0.63, 18.923], [2.763, 5.55, 16.218], [7.441, 7.847, 14.142], [7.515, 2.386, 16.918], [9.159, 7.744, 19.09], [1.156, 1.147, 15.816], [9.698, 6.17, 12.845], [2.97, 8.628, 13.335], [5.538, 2.432, 18.106], [5.13, 6.407, 17.086], [6.63, 9.126, 12.82], [3.096, 3.42, 14.052], [9.812, 3.647, 15.832], [1.602, 2.616, 20.146], [0.874, 7.782, 11.573], [3.586, 0.154, 14.327], [2.888, 1.914, 15.284], [10.101, 2.109, 14.668], [3.809, 7.727, 16.569], [6.73, 2.531, 20.047], [3.863, 4.529, 18.687], [5.218, 9.619, 19.215], [7.696, 8.928, 16.584]]}, "run_times": ["melt and quench of 2 cells with the learned potential PET-MAD, 64 runs (168 atoms): 2,030 to 7,468 s each on 4 vCPUs (AMD EPYC, Intel Xeon).", "r²SCAN relaxation, 128 runs (168 atoms): 374 to 7,427 s each on 16 vCPUs (AMD EPYC, Intel Xeon).", "HSE06 single point, 3 runs (168 atoms): 549 to 1,929 s each on 16 vCPUs (AMD EPYC, Intel Xeon)."]}